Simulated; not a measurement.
{"formula": "Au2Sb3Xe2F19", "space_group": "P-1", "property": "Mössbauer parameters", "of": {"nucleus": "121Sb"}, "method": {"name": "r²SCAN+rVV10", "program": "dft", "known_error": "In our tests its isomer shifts missed 16 measured ones by 0.5 mm/s on average, and its quadrupole couplings missed 83 measured ones of various elements, three of them Sb's, by 10% in the median."}, "notes": ["The parameters are for atoms at rest. Velocities are for the γ ray of 37.13 keV. The coupling is eQVzz, for the ground level's tabulated quadrupole moment Q of −543 mb (Stone, IAEA, INDC(NDS)-0833, 2021). A site's number counts its element's sites in the structure's order.", "The isomer shift is against InSb, from the density at the nucleus by a straight line that is fitted to the measured shifts of 16 sites. In our tests that line put InSb itself at +0.47 mm/s, and not at zero. How well it ranks similar crystals hasn't been tested.", "Spin–orbit coupling is left out, which can move the gradients at and beside Au, Sb and Xe. In our tests it moved some heavy elements' by next to nothing, and Bi's in Bi₂Se₃ by over half."], "caution": "The crystal's structure or ground state is in some doubt; see the notes after the results.", "structure": {"cell": {"a": 6.37, "b": 8.586, "c": 9.074, "alpha": 98.62, "beta": 100.2, "gamma": 112.44}, "sites": [["Au", "2i", 0.0332, 0.7168, 0.6507], ["Sb", "1a", 0, 0, 0], ["Sb", "2i", 0.4729, 0.247, 0.6165], ["Xe", "2i", 0.2537, 0.6197, 0.8656], ["F", "1g", 0, 0.5, 0.5], ["F", "2i", 0.0311, 0.9523, 0.7898], ["F", "2i", 0.1419, 0.2413, 0.0206], ["F", "2i", 0.1577, 0.2408, 0.5479], ["F", "2i", 0.2269, 0.7442, 0.3121], ["F", "2i", 0.2941, 0.0003, 0.0738], ["F", "2i", 0.321, 0.004, 0.5822], ["F", "2i", 0.4006, 0.5081, 0.3487], ["F", "2i", 0.4249, 0.273, 0.816], ["F", "2i", 0.4886, 0.2297, 0.4101]], "relaxed_in": "r²SCAN+rVV10", "starting_structure": "a calculated one from the Materials Project"}, "values": {"sites": {"Sb1": {"isomer_shift_mm_per_s": 9.62, "quadrupole_coupling_mm_per_s": -6.54, "Vzz_1e21_V_per_m2": 14.9, "asymmetry": 0.17, "Vzz_axis": "towards a neighbouring F"}, "Sb2": {"isomer_shift_mm_per_s": 9.77, "quadrupole_coupling_mm_per_s": -2.83, "Vzz_1e21_V_per_m2": 6.46, "asymmetry": 0.38, "Vzz_axis": "towards a neighbouring F"}}, "mean_isomer_shift_mm_per_s": 9.72}, "ground_state": {"method": "r²SCAN+rVV10", "program": "dft", "energy_above_hull_meV_per_atom": 1, "magnetic_order": "none"}, "notes_on_the_results": {"notes": ["By Löwdin's projections, Sb1's valence shell holds 0.89 s and 1.45 p electrons, of which the p orbital along the axis of Vzz holds 0.48 electrons, and the two across it 0.48 each on average; Sb2's valence shell holds 0.88 s and 1.46 p electrons, of which the p orbital along the axis of Vzz holds 0.49 electrons, and the two across it 0.49 each on average. These counts move charge from anions to cations, so they compare only between sites with like neighbours, and to about 0.03 electron. In our tests an imbalance of under 0.2 electron followed the gradient poorly. In a few test crystals an s electron was worth about −19 mm/s of shift, and a p electron +1.", "The remaining notes are on the crystal's structure and ground state.", "In our tests on compounds of Rh, Ir, Pd, Pt or Au with oxygen or a halogen, so narrow a gap in r²SCAN+rVV10 was typically 45 to 65% narrower than HSE06's, which may itself be too wide."]}, "run_times": {"this_property": ["r²SCAN+rVV10 single point with electric field gradients (26 atoms, 96 k-points): 35 s on 16 vCPUs (AMD EPYC).", "r²SCAN+rVV10 single point (26 atoms, 96 k-points): 39 s on 16 vCPUs (AMD EPYC).", "Together these used 20 vCPU-minutes."]}}